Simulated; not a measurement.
{"series": "Rh(acac)(CO)2* → Rh(acac)(CO)* + CO* (acac is acetylacetonate, C5H7O2), on the clean faces of conductors", "what_changes": "the face", "about": "These values are gathered from the members' own records, and the series may have further members that aren't given here. A pair of members is compared in the methods that have both. The methods disagree on it if two put it in opposite orders, each by more than any stated margin, and it's otherwise too close to tell if one is within that margin. Signs are counted likewise. A percentage is null where the mean size is within the margin. Agreement between methods doesn't show that they're right.", "quantities": [{"quantity": "the reaction's energy, in eV", "methods_and_checks": ["Plane-wave PAW DFT. rev-vdW-DF2 made the structures and vibrations, from starts that learned potentials proposed, and r²SCAN+rVV10, optB88-vdW and RPBE are single points on those structures. optB88-vdW is close kin to rev-vdW-DF2, so their agreement shows little, and RPBE has no dispersion, so it binds large fragments too weakly. A star marks what is adsorbed. Each fragment is alone in its cell on a clean face, where a film that grows is crowded and rough. Energies are electronic, with no zero-point energy unless they say so. Against 9 binding energies of H, O and small molecules on Ru, Rh and Ir, derived from measurements, the mean absolute error was 0.33 eV (29% of the mean size) in rev-vdW-DF2, 0.49 (43%) in r²SCAN+rVV10, 0.33 (29%) in optB88-vdW and 0.29 (25%) in RPBE. In rev-vdW-DF2, all of them were too strong. RPBE's error is mostly that of NH₃ and two alkanes, which it binds too weakly or not at all. In rev-vdW-DF2, 7 differences between them of over 0.2 eV (0.61 on average) were 25% off, and 100% had the right sign. So rev-vdW-DF2 missed our pass mark (0.2 eV and 25%, with differences under 50% off and 85% right in sign). Trends between faces are barely tested. No measured case had a halogen, a precursor or a large ligand, or was on Mo or a compound. In all 26 whole reactions that were checked against tabulated enthalpies (of metal halides, carbonyls and RuO₄), all four methods put the way from the gaseous precursor to the film too far uphill, by a mean 1.6 to 1.9 eV a molecule (47% to 57% of the mean size). Their spread doesn't show this error, and how it's shared among the steps is unknown."], "members": [{"member": "MnP-type RhSi(011)", "rev-vdW-DF2": -0.61, "r²SCAN+rVV10": -0.59, "optB88-vdW": -0.61, "RPBE": -0.43}, {"member": "Rh(100)", "rev-vdW-DF2": -0.08, "r²SCAN+rVV10": -0.06, "optB88-vdW": -0.08, "RPBE": -0.21}, {"member": "Rh(111)", "rev-vdW-DF2": -0.12, "r²SCAN+rVV10": -0.1, "optB88-vdW": -0.08, "RPBE": -0.17}, {"member": "Rh(211)", "rev-vdW-DF2": -0.26, "r²SCAN+rVV10": -0.26, "optB88-vdW": -0.25, "RPBE": -0.38}, {"member": "RhAl(110)", "rev-vdW-DF2": -0.64, "r²SCAN+rVV10": -0.69, "optB88-vdW": -0.7, "RPBE": -1.01}]}, {"quantity": "the barrier, as the rise from the reactants to the highest of them, the top and the products, in eV"}]}